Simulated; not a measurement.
{"formula": "ZrSnTe3", "space_group": "Pnma", "property": "refractive index and optical absorption", "method": {"name": "r²SCAN+rVV10 by independent particles, moved to HSE06's gap, without excitons, local fields, phonons or spin–orbit coupling", "program": "dft", "known_error": "In our tests on 54 crystals with direct gaps over 1.2 eV, it missed the refractive index measured below the gap by 3% on average, while Abbe numbers were about a quarter too high, and absorption near the edge was often only half the measured."}, "notes": ["Local fields would lower the index and the absorption most for light polarised perpendicular to its chains. If p, d or f levels of Te form a band edge, spin–orbit coupling mixes them, which can brighten a weak or forbidden transition, though not one that parity forbids, and can shrink the spread between polarisations.", "Coordinates of k are in the reciprocal axes of the conventional cell.", "The remaining notes are on the crystal's structure and ground state.", "The ground state's band edges weren't searched for again with spin–orbit coupling, so its gap with that may be too wide. The ground state's two gaps alone don't show whether spin–orbit coupling has inverted the bands.", "With spin–orbit coupling a gap in r²SCAN+rVV10 is usually too narrow, unless the bands are inverted, so it needn't be nearer the real one than the gap without."], "caution": "Some of these results are doubtful; see the notes after them.", "values": {"refractive_index_at_long_wavelengths": 3.78, "electronic_permittivity": 14.3, "refractive_index_at_589_nm": 3.89, "refractive_index_at_589_nm_by_polarisation": {"along a": 4.02, "along b": 3.25, "along c": 4.32}, "birefringence_at_long_wavelengths": 0.434, "birefringence_at_589_nm": 1.074, "abbe_number": null, "onset_of_direct_absorption_at_1_per_μm_eV": 0.67, "onset_above_band_gap_eV": 0.05, "onset_of_direct_absorption_at_10_per_μm_eV": 1.17, "direct_absorption_at_589_nm_per_μm": 36, "efficiency_of_an_ideal_solar_cell_0.5_μm_thick_by_direct_absorption_percent": 19.0}, "structure": {"cell": {"a": 10.411, "b": 4.1, "c": 15.469}, "sites": [["Zr", "4c", 0.1569, 0.25, 0.0465], ["Sn", "4c", 0.0573, 0.25, 0.6588], ["Te", "4c", 0.0151, 0.25, 0.8857], ["Te", "4c", 0.1692, 0.25, 0.4809], ["Te", "4c", 0.2647, 0.25, 0.2197]], "relaxed_in": "r²SCAN+rVV10", "starting_structure": "a guess, made by putting other elements into another crystal's structure, and relaxing or resizing it with learned potentials"}, "ground_state": {"method": "r²SCAN+rVV10", "program": "dft", "energy_above_hull_meV_per_atom": 22, "magnetic_order": "none"}, "notes_on_the_results": {"notes": ["Every transition is moved up by 0.24 eV, which makes the least direct gap 0.63 eV, as in HSE06. That is also its band gap, to within 0.02 eV.", "The transition across r²SCAN+rVV10's least direct gap, at a point near k = (0.25, 0, 0.33), is weak: its Kane energy 2|p|²/m is 0.05 eV, as a mean over polarisations (0.05 along a, 0.00 along b and 0.09 along c). The first transition at that point whose mean Kane energy is 1 eV or more lies 0.54 eV higher.", "Some polarisation reaches 1 per μm at 0.65 eV, and at 0.91 eV all of them do, a spread of 0.26 eV. By axis, it is first reached at 0.65 eV along a, 0.91 eV along b and 0.66 eV along c.", "Up to 8 eV, the mean ε₂, smoothed by 0.1 eV, has peaks of 6.3 at 1.2 eV, 14 at 2.2 eV and 15 at 4.1 eV.", "Light of 589 nm lies above the direct gap, so the index there is the real part of a complex one, which we haven't tested and which can change fast with the wavelength. The mean index doesn't rise from 656 nm to 486, where it is 4.29 and 3.11, so it has no Abbe number.", "Sunlight (AM1.5G) offers 61.5 mA/cm² above the band gap of 0.62 eV, of which a film 500 nm thick on a mirror, with no reflection at its front, absorbs 58.8. With only the radiative loss of a perfect absorber with that gap, a film's efficiency would be 19.0%.", "Spin–orbit coupling, which is left out, narrows the least direct gap by 0.18 eV, and may move the onsets by as much. A solar cell's efficiency could be far from this one.", "The onsets share the error of HSE06's gap. In our tests on 27 semiconductors to which it gave under 1 eV, HSE06 missed the measured gap by 0.2 eV on average.", "The remaining notes are on the crystal's structure and ground state.", "In r²SCAN+rVV10, a gap as narrow as this crystal's is often half the real one, or less."]}, "run_times": {"this_property": ["HSE06 single point with band energies (20 atoms, 24 k-points, bands at 8 k-points): 50 s on 32 vCPUs (AMD EPYC).", "r²SCAN+rVV10 single point with independent-particle optics (20 atoms, 60 k-points, 30-point k-mesh for the optics, 282 bands, k·p interpolation between the k-points): 55 s on 16 vCPUs (AMD EPYC).", "r²SCAN+rVV10 single point with independent-particle optics (20 atoms, 60 k-points, 1 k-point for the optics, 47 empty bands): 32 s on 16 vCPUs (AMD EPYC).", "Together these used 50 vCPU-minutes."]}}